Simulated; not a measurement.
{"formula": "Ra2HfSe2S2", "space_group": "I4/mmm", "property": "spin–orbit splittings at the band edges", "method": {"name": "r²SCAN with spin–orbit coupling", "program": "dft", "known_error": "In our tests on 11 semiconductors with no atom heavier than tellurium, r²SCAN's split-off energies were typically 5% under the measured ones (in Carrier and Wei, arXiv:cond-mat/0403409), while its gaps are usually too narrow, and its spin splittings have had only one test against measurement (Sakano et al., arXiv:1205.3005)."}, "notes": ["The bands, and so the gap, were made self-consistent with spin–orbit coupling, with no atom moved.", "The crystal has an inversion, which with time reversal keeps every level twofold, so no band's spins are split.", "The remaining notes are on the crystal's structure and ground state.", "Nearly all the compounds of Ra from which the hull is built are copies of like elements' compounds, so a missing competing phase is likelier than usual.", "With spin–orbit coupling a gap in r²SCAN+rVV10 is usually too narrow, so it needn't be nearer the real one than the gap without."], "caution": "The crystal's structure or ground state is in some doubt; see the notes after the results.", "values": {"r²SCAN_gap_without_the_coupling_eV": 1.06, "r²SCAN_gap_with_the_coupling_eV": 0.93, "valence_top_at": "Γ", "conduction_bottom_at": "Γ", "valence_split_off_energy_eV": 0.49, "valence_spin_splitting_meV": 0, "valence_spin_splitting_coefficient_α_eV_Å": 0, "conduction_spin_splitting_meV": 0, "conduction_spin_splitting_coefficient_α_eV_Å": 0}, "structure": {"cell": {"a": 4.986, "c": 16.723}, "sites": [["Ra", "4e", 0, 0, 0.3606], ["Hf", "2a", 0, 0, 0], ["Se", "4e", 0, 0, 0.1614], ["S", "4c", 0, 0.5, 0]], "relaxed_in": "r²SCAN+rVV10", "starting_structure": "a guess, made by putting other elements into another crystal's structure, with its cell estimated from like compounds, by learned potentials and a fit to DFT's volumes"}, "ground_state": {"method": "r²SCAN+rVV10", "program": "dft", "energy_above_hull_meV_per_atom": 0, "magnetic_order": "none"}, "notes_on_the_results": {"notes": ["Without the coupling, the valence edge at Γ has three levels within 118 meV. With it, the second pair of levels there lies 93 meV lower than the first, and the third 543 meV lower. That fits one threefold level which the crystal field has split, with a split-off energy of 487 meV, though the levels' orbitals weren't examined.", "Without the coupling, the conduction edge isn't a threefold level that lies clear of the other bands, so it gets no split-off energy.", "The remaining notes are on the crystal's structure and ground state.", "At its size, the gap in r²SCAN+rVV10 is typically 20 to 40% too narrow, by our tests, and can be under half the real one."]}, "run_times": {"this_property": ["r²SCAN single point, 2 runs (7 atoms): 6 s (75 k-points) and 12 s (243 k-points) on 4 vCPUs (AMD EPYC).", "r²SCAN single point with band energies, 2 runs (7 atoms, 75 k-points): 7 s (bands at 14 k-points) and 10 s (bands at 49 k-points) on 4 vCPUs (AMD EPYC).", "r²SCAN+SOC single point with band energies (7 atoms, 75 k-points, with a search for the band edges over many further k-points): 35 s on 16 vCPUs (AMD EPYC).", "Together these used 12 vCPU-minutes."]}}